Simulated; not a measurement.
{"formula": "La2MgAu4Si3", "space_group": "P-4m2", "property": "band gap", "method": {"name": "HSE06, without phonons or spin–orbit coupling", "program": "dft", "known_error": "In our tests HSE06 closed several narrow gaps, of up to 0.3 eV, and an optical one of 0.75 eV. A zero can also be false where the real crystal has a lower symmetry."}, "structure": {"cell": {"a": 4.358, "c": 10.67}, "sites": [["La", "2g", 0, 0.5, 0.2627], ["Mg", "1a", 0, 0, 0], ["Au", "1c", 0.5, 0.5, 0.5], ["Au", "1d", 0, 0, 0.5], ["Au", "2g", 0, 0.5, 0.862], ["Si", "1b", 0.5, 0.5, 0], ["Si", "2g", 0, 0.5, 0.6319]], "relaxed_in": "r²SCAN", "starting_structure": "a calculated one from the Alexandria database"}, "values": {"band_gap_eV": 0.0, "band_gap_with_spin_orbit_eV": null}, "ground_state": {"method": "r²SCAN", "program": "dft", "energy_above_hull_meV_per_atom": 38, "band_gap_eV": 0.0, "band_gap_with_spin_orbit_eV": 0.0, "magnetic_order": "none"}, "notes_on_the_results": {"notes": ["HSE06 with spin–orbit coupling wasn't run, since so plain a metal would have no gap with it either."]}, "run_times": {"this_property": ["HSE06 single point with band energies (10 atoms, 72 k-points, bands at 7 k-points): 19 s on 16 vCPUs (AMD EPYC)."]}}